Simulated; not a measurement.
{"property": "hyperfine couplings of a paramagnetic defect, as ESR and ENDOR would see them", "host": "wurtzite GaN", "formula": "GaN", "defect": "an interstitial Co", "symbol": "Co_i", "charge": 2, "spin_S": "3/2", "method": "Every coupling is calculated by DFT, and not measured, in the plane-wave PAW program VASP 6.6.1 (a patched build), with the tensors as in Szász, Hornos, Marsman and Gali (Phys. Rev. B 88, 075202). Each is under its method's name: the screened hybrid HSE06; DD-PBE0, an unscreened hybrid with a share of 1/ε∞ = 0.184 of exact exchange (with ε∞ from r²SCAN in our DFT code); the meta-GGA r²SCAN; or the GGA PBEsol. With less exact exchange a trapped carrier tends to spread further. The cell has 156 sites, on r²SCAN's lattice from our DFT code, with the Γ point alone, a cutoff of 405 eV and the PAW files Co_pv, Ga_d_GW and N. The starting structure and the spin came from an earlier search over sites, shapes and spins, in r²SCAN and HSE06 in our DFT code. HSE06 relaxed it at that spin, aiming at forces under 0.05 eV/Å. Each method was then made self-consistent at that one structure and spin, from HSE06's orbitals. To show the one k-point's error, which is probably smaller in the hybrids, PBEsol was also run on a 2×2×2 Monkhorst–Pack mesh. The contact term includes VASP's perturbative term for the core's polarisation at Co and N, which VASP finds with a GGA's potential in every method. It leaves out the frozen core's polarisation at Ga. No zero-field splitting is given, since this method can't give one for spins on heavier atoms or on separate anions. The calculation is scalar-relativistic, with no spin–orbit coupling, and so has no g shift and no orbital term. It has no vibrations either. Nuclear spins, moments and abundances are from EasySpin's table, after Stone (IAEA INDC(NDS)-0658 and 0650).", "lab_check": "For transition-metal guests' own nuclei, the method missed its check against 28 measured couplings: HSE06's median error in a coupling's size was 39%, with 8 within 30%. DD-PBE0's was 39%, r²SCAN's 51% and PBEsol's 48%. Even the 16 d³ and d⁵ ions of V to Fe, which have little orbital moment, were all too small in size in HSE06, by 30 to 57%. The 5 d⁷ and d⁸ ions of Co, Ni and Cu, whose orbital term is left out, were all too large, by 15 to 216%. For nuclei other than transition-metal guests' own, the method passed its check against 73 measured couplings of 45 centres: HSE06's median error in a coupling's size was 7%, with 65 within 30%. DD-PBE0's was 7%, r²SCAN's 10% and PBEsol's 19%. HSE06's median error in 16 measured quadrupole couplings' sizes was 8%, and 58 of 71 centres had the point group of their source's model. Signs weren't checked, and many of the measured values were read from abstracts or from others' tables. Another 8 measured centres have no finished calculation.", "known_error": "In tests in HSE06 on a few centres, the largest coupling of the atom with the most spin changed by up to 7% in a cell twice as large (5 centres, in SiC, AlN, Si₃N₄ and HfO₂), by up to 3% with a higher cutoff and finer grids (9 centres), and by under 1% when relaxed further (10). In the first two of those tests, weaker couplings changed by up to 11% and 6%. All of those were at the Γ point. For five more centres in smaller cells of InGaZnO₄, In₂O₃ and ZnO, three of them at a mean-value point, the higher cutoff and finer grids changed none by over 4%. In narrower gaps the spin reaches further, and the errors are larger: for Se⁺ in Si, in PBEsol, 512 sites on a mesh changed the nearest Si's coupling by about 20%, and a weaker one by over a factor of two. Each PAW file was tested on a few small radicals or free ions, against all-electron X2C in PySCF in the same functional, with the coupling's operator by our own code. Each isotope below has VASP's error in a for the worst test with s-like spin, and for the worst with pure p or d spin, whose a comes from polarisation alone, where there was such a test. Those errors are percentages of the all-electron HSE06 value, and a positive one lies on the side away from zero. With p or d spin, much of r²SCAN's and PBEsol's difference from HSE06 in a is this error in the core's treatment, so b and the atoms' spins compare the functionals more fairly. The field gradients weren't tested in that way. Quadrupole couplings of B, Zn, Ga, Ge and In may be somewhat off. Searching 47 defects again, with three times the random moves, found a state that was over 0.1 eV lower at 5 of their 154 stable charges (3%), all in oxides.", "definitions": "Couplings are for H = S·A·I, with the state's whole spin S, and include the sign of the isotope's magnetic moment. The isotropic part a is the contact term. The axial part b is half of the dipolar principal value of largest size, so an axial tensor has a + 2b along its axis and a − b across it. At g = 2, 28.0 MHz splits a line by 1 mT. Vzz is the electric field gradient's principal value of largest size, and η is |Vxx − Vyy|/|Vzz|. In the methods other than HSE06, b and Vzz are from the principal values whose axes lie nearest to HSE06's. An atom's spin is the net spin, in electrons, of all the space that is nearer to it than to any other atom, so a vacancy's is shared among its neighbours. The parts by angular momentum are those within its PAW sphere, which misses much of a diffuse orbital and can take in some of a neighbour's. Places are in Å from the defect's middle. They and the axes are in the Cartesian frame of the primitive cell below. A small v is a vacancy.", "notes": ["Spin lies in the d shell of Co. Except in high-spin d⁵ and octahedral d³, the missing orbital term can change its couplings by up to a factor of three, or even their sign.", "A list of an atom's neighbours stops at twelve, so more can lie within its range of lengths."], "structure_in_HSE06": {"in_words": "One Co lies between the sites, with 6 N at 2.04 to 2.42 Å and 6 Ga at 2.32 to 2.58 Å.", "atoms_as_element_x_y_z_spin": ["Co 0.00 0.00 0.00 2.53", "N -1.57 -0.90 0.95 0.08", "N 1.57 -0.90 0.95 0.08", "N 0.00 1.81 0.95 0.08", "Ga 1.76 -1.01 -1.13 0.00", "Ga -1.76 -1.01 -1.13 0.00", "Ga 0.00 2.04 -1.12 0.00", "N 0.00 -1.80 -1.59 0.05", "N -1.57 0.91 -1.59 0.05", "N 1.57 0.91 -1.59 0.05", "Ga 0.00 -1.94 1.69 0.00", "Ga -1.68 0.98 1.69 0.00", "Ga 1.69 0.98 1.70 0.00"]}, "spin_on_all_atoms_by_element": {"HSE06": {"Co": 2.53, "Ga": 0.04, "N": 0.43}, "DD-PBE0": {"Co": 2.47, "Ga": 0.05, "N": 0.48}, "r²SCAN": {"Co": 2.39, "Ga": 0.05, "N": 0.56}, "PBEsol": {"Co": 2.2, "Ga": 0.09, "N": 0.71}, "PBEsol on the mesh": {"Co": 2.21, "Ga": 0.09, "N": 0.7}}, "isotopes": {"⁵⁹Co": {"I": "7/2", "γ/2π_MHz/T": 10.077, "Q_barn": 0.42, "natural_abundance_percent": 100.0, "tests_on_radicals": {"with pure d spin": {"all_electron_a_in_HSE06_MHz": -307, "VASP's_error_percent": {"HSE06": 6, "r²SCAN": 34, "PBEsol": 7}}}}, "⁶⁹Ga": {"I": "3/2", "γ/2π_MHz/T": 10.248, "Q_barn": 0.171, "natural_abundance_percent": 60.108, "tests_on_radicals": {"with s-like spin": {"all_electron_a_in_HSE06_MHz": 1783, "VASP's_error_percent": {"HSE06": -1, "r²SCAN": -3, "PBEsol": 0}}, "with pure p spin": {"all_electron_a_in_HSE06_MHz": -310, "VASP's_error_percent": {"HSE06": 22, "r²SCAN": 31, "PBEsol": 5}}, "VASP's_error_in_b_in_HSE06_percent": -2}}, "¹⁴N": {"I": "1", "γ/2π_MHz/T": 3.078, "Q_barn": 0.02044, "natural_abundance_percent": 99.632, "tests_on_radicals": {"with s-like spin": {"all_electron_a_in_HSE06_MHz": 127, "VASP's_error_percent": {"HSE06": 2, "r²SCAN": 13, "PBEsol": 5}}, "with pure p spin": {"all_electron_a_in_HSE06_MHz": 26.2, "VASP's_error_percent": {"HSE06": 6, "r²SCAN": 67, "PBEsol": 22}}, "VASP's_error_in_b_in_HSE06_percent": 3}}}, "about_the_shells": "No symmetry was imposed on the runs. The approximate point group has those of the crystal's operations that keep the nearby atoms within 0.07 Å (0.2 Å in a flexible network, if its bonds match), and the main spins and their couplings within 15%, in HSE06 or on a mesh if one was run. Spins and tensors are averaged over it, since the supercell and its k-point often have less symmetry than the defect. Where they split like nuclei by more than that, the group found is too low. A shell is the nuclei of one element that lie about as far from the defect's middle and whose principal values match within about 5% of the largest, by symmetry or by chance. Its values are their mean, and its place, neighbours and axis are those of one of them. Only the defect's own atoms, those with the most spin and the most strongly coupled are given, and none that lies nearly as close to the defect's image in the next cell. The values are for one frozen structure, whose spin can be gathered on fewer atoms than ESR finds. A real centre that hops or tunnels between like distortions shows their average, and one on another of the host's sites may differ.", "approximate_point_group": "C3v", "shells": [{"nucleus": "⁵⁹Co", "count": 1, "role": "the defect's own and the one with the most spin in HSE06", "place_Å": "0.00 0.00 0.00", "neighbours": "3 N at 2.04 Å and 6 Ga at 2.32 to 2.58 Å", "spin_on_each_atom": {"HSE06": 2.527, "DD-PBE0": 2.466, "r²SCAN": 2.392, "PBEsol": 2.202, "PBEsol on the mesh": 2.209}, "spin_in_its_sphere_in_HSE06": {"s": 0.007, "p": 0.024, "d": 2.471}, "isotropic_a_MHz": {"HSE06": -133, "DD-PBE0": -127, "r²SCAN": -107, "PBEsol": -101, "PBEsol on the mesh": -101}, "core's_part_of_a_in_HSE06_MHz": -211, "axial_b_MHz": {"HSE06": 16.7, "DD-PBE0": 17.1, "r²SCAN": 14.2, "PBEsol": 16.5, "PBEsol on the mesh": 17.1}, "principal_values_in_HSE06_MHz": [-150, -150, -99.6], "axis_of_b_in_HSE06": "0.00 0.00 1.00", "quadrupole_coupling_eQVzz/h_MHz": {"HSE06": 103, "DD-PBE0": 104, "r²SCAN": 94.6, "PBEsol": 96.1, "PBEsol on the mesh": 98.9}, "η_in_HSE06": 0.0}, {"nucleus": "⁶⁹Ga", "count": 3, "place_Å": "0.00 3.70 1.61", "from_the_nearest_atom_with_the_most_spin_Å": 4.03, "neighbours": "4 N at 1.93 to 2.00 Å", "spin_on_each_atom": {"HSE06": 0.013, "DD-PBE0": 0.014, "r²SCAN": 0.016, "PBEsol": 0.018, "PBEsol on the mesh": 0.018}, "spin_in_its_sphere_in_HSE06": {"s": 0.004, "p": 0.009, "d": 0.002}, "isotropic_a_MHz": {"HSE06": 23.2, "DD-PBE0": 24.5, "r²SCAN": 27.7, "PBEsol": 30.2, "PBEsol on the mesh": 30.6}, "axial_b_MHz": {"HSE06": 2.43, "DD-PBE0": 2.62, "r²SCAN": 2.84, "PBEsol": 3.16, "PBEsol on the mesh": 3.17}, "principal_values_in_HSE06_MHz": [28.1, 20.8, 20.8], "axis_of_b_in_HSE06": "0.00 0.95 0.31", "quadrupole_coupling_eQVzz/h_MHz": {"HSE06": 20.2, "DD-PBE0": 20.3, "r²SCAN": 19.8, "PBEsol": 19.9, "PBEsol on the mesh": 19.9}, "η_in_HSE06": 0.14}, {"nucleus": "⁶⁹Ga", "count": 3, "place_Å": "0.00 2.04 -1.12", "from_the_nearest_atom_with_the_most_spin_Å": 2.33, "neighbours": "4 N at 1.84 to 2.09 Å and 1 Co at 2.33 Å", "spin_on_each_atom": {"HSE06": -0.005, "DD-PBE0": -0.004, "r²SCAN": -0.005, "PBEsol": -0.002, "PBEsol on the mesh": -0.001}, "spin_in_its_sphere_in_HSE06": {"s": -0.003, "p": -0.001, "d": -0.001}, "isotropic_a_MHz": {"HSE06": -15.3, "DD-PBE0": -15.8, "r²SCAN": -16.1, "PBEsol": -18.5, "PBEsol on the mesh": -18.2}, "axial_b_MHz": {"HSE06": 0.54, "DD-PBE0": 0.59, "r²SCAN": 0.65, "PBEsol": 0.97, "PBEsol on the mesh": 0.97}, "principal_values_in_HSE06_MHz": [-16.4, -15.4, -14.2], "quadrupole_coupling_eQVzz/h_MHz": {"HSE06": -51.0, "DD-PBE0": -51.0, "r²SCAN": -51.0, "PBEsol": -51.0, "PBEsol on the mesh": -51.0}, "η_in_HSE06": 0.45}, {"nucleus": "¹⁴N", "count": 3, "place_Å": "0.00 1.81 0.95", "from_the_nearest_atom_with_the_most_spin_Å": 2.04, "neighbours": "4 Ga at 2.00 to 2.09 Å and 1 Co at 2.04 Å", "spin_on_each_atom": {"HSE06": 0.077, "DD-PBE0": 0.086, "r²SCAN": 0.098, "PBEsol": 0.117, "PBEsol on the mesh": 0.117}, "spin_in_its_sphere_in_HSE06": {"s": 0.007, "p": 0.05}, "isotropic_a_MHz": {"HSE06": 6.44, "DD-PBE0": 6.48, "r²SCAN": 7.76, "PBEsol": 6.59, "PBEsol on the mesh": 6.61}, "core's_part_of_a_in_HSE06_MHz": -1.22, "axial_b_MHz": {"HSE06": 0.93, "DD-PBE0": 0.98, "r²SCAN": 1.04, "PBEsol": 1.03, "PBEsol on the mesh": 1.04}, "principal_values_in_HSE06_MHz": [8.31, 5.97, 5.05], "axis_of_b_in_HSE06": "0.00 0.83 0.55", "quadrupole_coupling_eQVzz/h_MHz": {"HSE06": -0.5, "DD-PBE0": -0.54, "r²SCAN": -0.56, "PBEsol": -0.67, "PBEsol on the mesh": -0.66}, "η_in_HSE06": 0.9}, {"nucleus": "⁶⁹Ga", "count": 3, "place_Å": "-1.59 0.93 -3.59", "from_the_nearest_atom_with_the_most_spin_Å": 4.04, "neighbours": "4 N at 1.93 to 2.00 Å", "spin_on_each_atom": {"HSE06": 0.005, "DD-PBE0": 0.005, "r²SCAN": 0.006, "PBEsol": 0.007, "PBEsol on the mesh": 0.007}, "spin_in_its_sphere_in_HSE06": {"s": 0.001, "p": 0.003, "d": 0.001}, "isotropic_a_MHz": {"HSE06": 5.18, "DD-PBE0": 5.81, "r²SCAN": 6.49, "PBEsol": 8.63, "PBEsol on the mesh": 7.69}, "axial_b_MHz": {"HSE06": 0.95, "DD-PBE0": 1.02, "r²SCAN": 1.07, "PBEsol": 1.29, "PBEsol on the mesh": 1.32}, "principal_values_in_HSE06_MHz": [7.07, 4.36, 4.1], "axis_of_b_in_HSE06": "-0.03 0.01 1.00", "quadrupole_coupling_eQVzz/h_MHz": {"HSE06": 16.0, "DD-PBE0": 15.9, "r²SCAN": 15.4, "PBEsol": 15.0, "PBEsol on the mesh": 15.1}, "η_in_HSE06": 0.12}, {"nucleus": "¹⁴N", "count": 3, "place_Å": "-1.57 0.91 -1.59", "from_the_nearest_atom_with_the_most_spin_Å": 2.41, "neighbours": "4 Ga at 1.98 to 2.00 Å", "spin_on_each_atom": {"HSE06": 0.047, "DD-PBE0": 0.051, "r²SCAN": 0.055, "PBEsol": 0.065, "PBEsol on the mesh": 0.066}, "spin_in_its_sphere_in_HSE06": {"s": 0.005, "p": 0.033}, "isotropic_a_MHz": {"HSE06": 4.74, "DD-PBE0": 4.84, "r²SCAN": 5.53, "PBEsol": 5.37, "PBEsol on the mesh": 5.33}, "core's_part_of_a_in_HSE06_MHz": -0.77, "axial_b_MHz": {"HSE06": 1.14, "DD-PBE0": 1.2, "r²SCAN": 1.27, "PBEsol": 1.36, "PBEsol on the mesh": 1.38}, "principal_values_in_HSE06_MHz": [7.02, 3.67, 3.53], "axis_of_b_in_HSE06": "0.64 -0.37 0.67", "quadrupole_coupling_eQVzz/h_MHz": {"HSE06": -0.65, "DD-PBE0": -0.65, "r²SCAN": -0.64, "PBEsol": -0.65, "PBEsol on the mesh": -0.65}, "η_in_HSE06": 0.01}, {"nucleus": "⁶⁹Ga", "count": 3, "place_Å": "1.69 0.98 1.70", "from_the_nearest_atom_with_the_most_spin_Å": 2.58, "neighbours": "4 N at 1.90 to 2.02 Å and 1 Co at 2.58 Å", "spin_on_each_atom": {"HSE06": -0.002, "DD-PBE0": -0.002, "r²SCAN": -0.003, "PBEsol": -0.001, "PBEsol on the mesh": -0.001}, "spin_in_its_sphere_in_HSE06": {"s": -0.001, "p": -0.001, "d": 0.002}, "isotropic_a_MHz": {"HSE06": -5.43, "DD-PBE0": -5.22, "r²SCAN": -6.36, "PBEsol": -5.53, "PBEsol on the mesh": -5.27}, "axial_b_MHz": {"HSE06": 0.68, "DD-PBE0": 0.65, "r²SCAN": 0.64, "PBEsol": 0.59, "PBEsol on the mesh": 0.61}, "principal_values_in_HSE06_MHz": [-6.67, -5.55, -4.07], "quadrupole_coupling_eQVzz/h_MHz": {"HSE06": -27.5, "DD-PBE0": -27.2, "r²SCAN": -26.6, "PBEsol": -26.1, "PBEsol on the mesh": -26.1}, "η_in_HSE06": 0.99}, {"nucleus": "⁶⁹Ga", "count": 3, "place_Å": "-3.20 1.85 -0.97", "from_the_nearest_atom_with_the_most_spin_Å": 3.82, "neighbours": "4 N at 1.94 to 1.98 Å", "spin_on_each_atom": {"HSE06": 0.002, "DD-PBE0": 0.002, "r²SCAN": 0.002, "PBEsol": 0.003, "PBEsol on the mesh": 0.003}, "spin_in_its_sphere_in_HSE06": {"p": 0.001}, "isotropic_a_MHz": {"HSE06": -0.87, "DD-PBE0": -0.79, "r²SCAN": -1.46, "PBEsol": -1.08, "PBEsol on the mesh": -0.92}, "axial_b_MHz": {"HSE06": 0.42, "DD-PBE0": 0.46, "r²SCAN": 0.47, "PBEsol": 0.56, "PBEsol on the mesh": 0.56}, "principal_values_in_HSE06_MHz": [-1.54, -1.04, -0.03], "axis_of_b_in_HSE06": "0.82 -0.47 -0.32", "quadrupole_coupling_eQVzz/h_MHz": {"HSE06": 9.1, "DD-PBE0": 8.98, "r²SCAN": 8.58, "PBEsol": 8.27, "PBEsol on the mesh": 8.28}, "η_in_HSE06": 0.55}], "agreement_between_methods": {"about": "Each is against HSE06. The overlap is 1 − Σ|s − s′|/Σ(|s| + |s′|) over all atoms, and is 1 where their spins are the same. The counts and the mean are over the shells above that have a principal value of 5 MHz or more in HSE06, and the mean is of the changes' sizes, in the principal value whose axis lies nearest to that of HSE06's largest.", "DD-PBE0": {"overlap_of_the_atoms'_spins": 0.98, "shells_with_the_same_sign_of_a": "7 of 7", "same_strongest_shell": true, "mean_change_in_the_largest_principal_value_percent": 4}, "r²SCAN": {"overlap_of_the_atoms'_spins": 0.95, "shells_with_the_same_sign_of_a": "7 of 7", "same_strongest_shell": true, "mean_change_in_the_largest_principal_value_percent": 16}, "PBEsol": {"overlap_of_the_atoms'_spins": 0.89, "shells_with_the_same_sign_of_a": "7 of 7", "same_strongest_shell": true, "mean_change_in_the_largest_principal_value_percent": 22}}, "host_crystal": {"space_group": "P6_3mc", "primitive_cell_Å": ["3.1839 0.0000 0.0000", "-1.5920 2.7574 0.0000", "0.0000 0.0000 5.1846"], "supercell_matrix": [[3, -1, 1], [-2, -3, 2], [1, -2, -2]], "nearest_image_Å": 12.6}, "run_times": ["a rough start in PBEsol or PBEsol+U, an HSE06 relaxation, and the couplings in HSE06 and then in the three other methods, and in PBEsol on a mesh, in VASP (157 atoms): 6,350 s on 32 vCPUs (AMD EPYC)."]}